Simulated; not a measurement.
{"formula": "TeSe2", "space_group": "P2_1", "property": "Seebeck coefficient against doping and temperature", "of": {"carriers": "electrons"}, "method": {"name": "Boltzmann equation at a constant relaxation time, on HSE06's bands with spin–orbit coupling, as our own script fitted them to its levels and r²SCAN's", "program": "The DFT code and BoltzTraP2 26.3.1", "known_error": "In our tests on 16 doped crystals with gaps under 1 eV in r²SCAN, it missed 66 measured coefficients by 20 μV/K in the median, and nine in ten by under 70. Our checks add no k-points between the lines that a note describes, so a value can occasionally be off by several times what they show, above all where many bands cross near an edge, as in a supercell."}, "notes": ["Each mass is that of one parabolic band with as many electrons and the same conductivity or Seebeck coefficient.", "The values without an axis are for grains of all orientations side by side. In so low a symmetry the axes are the conductivity's principal ones, which are found anew at each doping and temperature.", "While one sign of carrier conducts, the coefficient depends on how the relaxation time changes with energy, and not on its length. The second set of values has scattering in proportion to the density of states, which in doped crystals missed measurements by more, nearly always falling short, and sometimes had the wrong sign.", "Doping only moves the Fermi level in the static crystal's bands, which is crude at 10²¹ per cm³. Phonon drag and polarons are left out, and whether the crystal can be so doped or so heated isn't calculated.", "The remaining notes are on the crystal's structure and ground state.", "Without spin–orbit coupling, a narrow gap in r²SCAN+rVV10 of a compound of Sb, Te, Hg or Tl can be too wide as well as too narrow."], "structure": {"cell": {"a": 5.245, "b": 4.15, "c": 8.799, "beta": 102.66}, "sites": [["Te", "2a", 0.0989, 0, 0.2296], ["Se", "2a", 0.2839, 0.8975, 0.8781], ["Se", "2a", 0.489, 0.391, 0.331]], "relaxed_in": "r²SCAN+rVV10", "starting_structure": "a calculated one from the Alexandria database"}, "values": {"net_doping_per_cm3": [1e+18, 1e+19, 1e+20, 1e+21], "seebeck_coefficient_microvolt_per_K": {"300 K": [-495, -304, -145, -47], "600 K": [-619, -422, -236, -86], "900 K": [-675, -484, -290, -118]}, "seebeck_coefficient_with_scattering_by_density_of_states_microvolt_per_K": {"300 K": [-388, -204, -77, -15], "600 K": [-517, -322, -146, -34], "900 K": [-580, -392, -203, -58]}, "seebeck_coefficient_by_axis_microvolt_per_K": {"best conducting": {"300 K": [-506, -313, -145, -37], "600 K": [-613, -415, -226, -71], "900 K": [-663, -469, -274, -127]}, "second": {"300 K": [-491, -301, -146, -57], "600 K": [-628, -431, -248, -97], "900 K": [-687, -497, -304, -100]}, "third": {"300 K": [-481, -292, -145, -48], "600 K": [-620, -424, -239, -94], "900 K": [-680, -490, -297, -132]}}, "conductivity_over_relaxation_time_1e18_per_ohm_m_s": {"300 K": [0.051, 0.5, 4.8, 37], "600 K": [0.044, 0.44, 4.3, 33], "900 K": [0.038, 0.38, 3.7, 29]}, "conductivity_over_relaxation_time_by_axis_1e18_per_ohm_m_s": {"best conducting": {"300 K": [0.067, 0.67, 6.8, 44], "600 K": [0.06, 0.6, 5.7, 39], "900 K": [0.049, 0.48, 4.6, 34]}, "second": {"300 K": [0.049, 0.48, 4.5, 42], "600 K": [0.044, 0.44, 4.3, 38], "900 K": [0.04, 0.39, 3.9, 34]}, "third": {"300 K": [0.036, 0.35, 3.1, 24], "600 K": [0.03, 0.3, 2.9, 22], "900 K": [0.026, 0.26, 2.5, 21]}}, "undoped_seebeck_coefficient_microvolt_per_K": {"600 K": 253, "900 K": 193}, "undoped_seebeck_coefficient_with_scattering_by_density_of_states_microvolt_per_K": {"600 K": 461, "900 K": 350}, "undoped_seebeck_coefficient_by_axis_microvolt_per_K": {"best conducting": {"600 K": 434, "900 K": 304}, "second": {"600 K": -71, "900 K": -9}, "third": {"600 K": 395, "900 K": 273}}, "undoped_conductivity_over_relaxation_time_1e18_per_ohm_m_s": {"600 K": 3.8e-05, "900 K": 0.0045}, "undoped_conductivity_over_relaxation_time_by_axis_1e18_per_ohm_m_s": {"best conducting": {"600 K": 4.6e-05, "900 K": 0.0055}, "second": {"600 K": 3.9e-05, "900 K": 0.0044}, "third": {"600 K": 3e-05, "900 K": 0.0035}}, "undoped_carriers_of_each_sign_per_cm3": {"600 K": 340000000000000.0, "900 K": 4.5e+16}, "fermi_level_above_the_conduction_band_bottom_eV": {"300 K": [-0.07, -0.01, 0.08, 0.25], "600 K": [-0.22, -0.1, 0.03, 0.23], "900 K": [-0.4, -0.22, -0.03, 0.21]}, "conductivity_mass_in_electron_masses": {"300 K": [0.56, 0.56, 0.59, 0.77], "600 K": [0.63, 0.64, 0.66, 0.85], "900 K": [0.74, 0.75, 0.77, 0.96]}, "seebeck_mass_in_electron_masses": {"300 K": [1.0, 1.1, 1.3, 1.6], "600 K": [1.3, 1.3, 1.4, 1.5], "900 K": [1.4, 1.4, 1.5, 1.5]}, "highest_power_factor_over_relaxation_time_1e10_W_per_m_K2_s": {"300 K": 12, "600 K": 31, "900 K": 45}, "doping_at_that_power_factor_per_cm3": {"300 K": 4e+20, "600 K": 4e+20, "900 K": 5e+20}, "seebeck_coefficient_at_that_power_factor_microvolt_per_K": {"300 K": -81, "600 K": -144, "900 K": -163}, "with_a_coefficient_of_at_least_100_microvolt_per_K": {"highest_power_factor_over_relaxation_time_1e10_W_per_m_K2_s": {"300 K": 11}, "doping_at_that_power_factor_per_cm3": {"300 K": 2e+20}, "seebeck_coefficient_at_that_power_factor_microvolt_per_K": {"300 K": -101}}, "gap_of_these_bands_eV": 1.25}, "ground_state": {"method": "r²SCAN+rVV10", "program": "dft", "energy_above_hull_meV_per_atom": 28, "magnetic_order": "none"}, "notes_on_the_results": {"notes": ["The bands are r²SCAN's, corrected by a fit to HSE06's own levels at 45 k-points. Near the edges the fit misses a point that is left out of it by about 7 meV, on average.", "The bands have a gap of 1.25 eV, against a gap of 0.87 eV in r²SCAN with spin–orbit coupling.", "Within 0.3 eV of their bottom, the conduction bands have minima at a point near k = (0.31, 0, −0.48) (2 valleys, in one spin–orbit branch), at a point near k = (0.49, 0, −0.17) (2 valleys, in one spin–orbit branch, 0.03 eV higher), at a point near k = (0.26, 0, −0.52) (2 valleys, in one spin–orbit branch, 0.08 eV higher), at a point near k = (0.49, 0.28, −0.17) (4 valleys, in one spin–orbit branch, 0.15 eV higher) and further off at other points. Here k is in the reciprocal axes of the conventional cell. Valleys with a barrier of under 15 meV between them count as one. Where the coupling parts the spins, a valley that is named for a point may lie beside it. Where two bands cross, the interpolation can make the crossing look like a valley.", "The sums count the calculated bands' states within 1.2 eV of the band edges, with BoltzTraP2's limit on the Fermi function's argument (fd._FD_XMAX) set to 60. For the second set, our script finds the mean squared velocity at each energy in bins of 0.005 meV, on up to eight randomly shifted k-meshes.", "BoltzTraP2 interpolated the bands from 1,502 k-points that symmetry leaves distinct, and misses further points near the edges by about 1 meV. The crystal's lattice planes lie up to 8.6 Å apart, so each k-point near a band edge was put on a line of 12 across the zone, at right angles to those planes. As a check, the sums were repeated with lines of half as many, and with a Fourier series that is smoother from one line to the next, each time with other random shifts. That changes the given tables of Seebeck coefficients and conductivities by 2% or less, with a coefficient's size taken as at least 86 μV/K and at most 500.", "The undoped values hang on the gap, and the coefficient above all on the assumption that electrons and holes have the same relaxation time. At 600 and 900 K they hold only for a perfect crystal, since a real one's defects can outnumber so few carriers. At 300 K so few carriers cross the gap that they aren't given.", "The highest power factor is sought among the dopings of 10¹⁷ to 10²¹ per cm³ that give the coefficient the carriers' own sign, and leave the Fermi level within 0.5 eV of the gap. At 300 K its coefficient is under 100 μV/K in size, so the carriers' own conduction of heat would leave a poor thermoelectric.", "The remaining notes are on the crystal's structure and ground state.", "The crystal lies 28 meV per atom above another structure of this formula, one from the Materials Project in space group C2."]}, "run_times": {"this_property": ["r²SCAN single point, 2 runs (6 atoms): 9 s (48 k-points) and 20 s (210 k-points) on 4 vCPUs (AMD EPYC).", "r²SCAN single point with band energies, 4 runs (6 atoms, 48 k-points): from 12 s (bands at 44 k-points) to 26 s (bands at 122 k-points) on 4 vCPUs (AMD EPYC), summing to 75 s.", "r²SCAN+SOC single point with band energies, 6 runs (6 atoms, 48 k-points): from 19 s (bands at 133 k-points) to 42 s (bands at 130 k-points) on 16 vCPUs, summing to 3.2 min.", "r²SCAN+SOC single point with band energies, 3 runs (6 atoms, 48 k-points): from 28 s (bands at 7 k-points) to 30 s (bands at 8 k-points) on 4 vCPUs (AMD EPYC), summing to 86 s.", "Gaussian-process model of a hybrid's correction to the bands, 3 runs: 3 to 5 s each on 4 vCPUs (AMD EPYC), summing to 12 s.", "HSE06+SOC single point with band energies, 2 runs (6 atoms, 24 k-points, light settings): 99 s (bands at 19 k-points) and 1.8 min (bands at 15 k-points) on 16 vCPUs.", "r²SCAN+SOC single point with band energies, 7 runs (6 atoms, 48 k-points, bands at 141 k-points): 61 s to 1.9 min each on 16 vCPUs (Intel Xeon), summing to 9.5 min.", "BoltzTraP2, band interpolation and Boltzmann transport, 3 runs (6 atoms, 14 bands): from 20 s to 29 s (both of those: 1,502 irreducible k-points) on 4 vCPUs (AMD EPYC), summing to 76 s.", "BoltzTraP2, band interpolation and search for valleys (6 atoms, 14 bands, 521 irreducible k-points): 6 s on 4 vCPUs (AMD EPYC).", "Together these used 4.6 vCPU-hours."]}}